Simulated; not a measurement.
{"formula": "Y3InO", "space_group": "Pm-3m", "property": "surface energy and work function", "of": {"face": "(1 0 0)", "terminations": ["YIn, with Y2O at 2.39 Å beneath it as cut", "Y2O, with YIn at 2.39 Å beneath it as cut"]}, "method": {"name": "r²SCAN on a slab", "program": "dft", "known_error": "In our r²SCAN tests, work functions were 0.2 eV too low on average and up to 0.7 (37 faces of 16 crystals), and five elements' mean surface energies within 21% of measurement; compounds' are untested."}, "notes": ["The surface stress is rough: in our test on one face of a metal, it went from 0.8 to 1.9 N/m with the mesh and the thickness.", "The cut breaks 17.6 Y–In (3.37 Å), 17.6 Y–Y (3.37 Å) and 4.4 Y–O (2.39 Å) bonds per nm², for the two new faces together.", "The slab's two sides differ, so its energy and stress are their means, and any pair of numbers is in the order of the terminations.", "The slab is bare and stoichiometric. A learned potential (PET-OMat) chose its cut and starting positions, from which r²SCAN relaxed it, with its middle held. A reconstruction may have been missed, and no other thickness was tried."], "values": {"mean_surface_energy_J_per_m2": 1.04, "work_function_eV": [2.95, 3.05], "mean_tensile_surface_stress_averaged_over_directions_N_per_m": 1.9, "outer_atoms_move_out_from_slab_middle_A": [{"Y": 0.08, "In": -0.16}, {"Y": 0.04, "O": 0.02}]}, "structure": {"cell": {"a": 4.771}, "sites": [["Y", "3c", 0, 0.5, 0.5], ["In", "1a", 0, 0, 0], ["O", "1b", 0.5, 0.5, 0.5]], "relaxed_in": "r²SCAN", "starting_structure": "a calculated one, made by putting other elements into a structure from the Materials Project or the Crystallography Open Database and relaxing it with the learned potential PET-OMat", "slab": {"atoms": 15, "thickness_A": 14.3, "surface_cell": {"a": 4.77, "b": 4.77, "gamma": 90.0}}}, "ground_state": {"method": "r²SCAN", "program": "dft", "energy_above_hull_meV_per_atom": 14, "magnetic_order": "none"}, "run_times": {"this_property": ["The learned potential PET-OMat, first guess at the structure, which DFT may not use (5 atoms): 8 s on 4 vCPUs (AMD EPYC).", "The learned potential PET-OMat, screening and relaxations of candidate slabs, 3 runs (at most 112 atoms): from 27 s (1 face) to 2.2 min (7 faces) on 16 vCPUs, summing to 3.3 min.", "r²SCAN relaxation in a fixed cell, 5 runs (cell with vacuum): from 17 s (15 atoms, 64 k-points, 4 steps) to 2.0 min (60 atoms, 24 k-points, 5 steps) on 16 vCPUs (AMD EPYC), summing to 4.6 min.", "r²SCAN single point, 4 runs: from 9 s (5 atoms, 2,016 k-points) to 38 s (5 atoms, 1,944 k-points) on 4 vCPUs (AMD EPYC), summing to 1.8 min.", "r²SCAN single point, 6 runs: from 21 s (10 atoms, 1,080 k-points) to 1.7 min (60 atoms, 45 k-points, cell with vacuum) on 16 vCPUs, summing to 5.1 min.", "Together these used 3.6 vCPU-hours.", "These runs were for 5 cuts of its faces together."]}}